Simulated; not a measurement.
{"formula": "AgGaS2", "space_group": "I-42d", "property": "vacancy", "of": {"defect": "Ga vacancy", "charge": 0}, "method": {"name": "r²SCAN supercell, relaxed in a fixed cell", "program": "dft", "known_error": "In 25 pure metals the vacancy's energy was 0.3 eV from the measured one on average and up to 1.1 eV off, and five vacancies other than O's in compounds with a gap were 0.2 to 1.1 eV too low; no alloy or metallic compound was checked, and of magnetic compounds only two oxides, whose O vacancies were 0.3 and 0.9 eV too high."}, "notes": ["It is in a supercell of 64 atoms that repeats every 11.5 Å.", "In the compound the chemical potential of Ga is at most its element's, and wherever it is lower, the vacancy costs less by as much.", "Only the neutral defect was calculated, though in a crystal with a gap a charged one may cost less.", "The remaining notes are on the crystal's structure and ground state.", "r²SCAN puts Cu's and Ag's filled d levels too high, so such a compound's gap is typically 0.6 to 1.1 eV too narrow, and can close."], "structure": {"cell": {"a": 5.756, "c": 10.392}, "sites": [["Ag", "4a", 0, 0, 0], ["Ga", "4b", 0, 0, 0.5], ["S", "8d", 0.2893, 0.25, 0.125]], "relaxed_in": "r²SCAN", "starting_structure": "a calculated one from the Materials Project"}, "values": {"formation_energy_with_its_atom_put_in_its_element_eV": 4.83, "the_same_with_no_atom_moved_eV": 5.37, "element_as": "α-Ga (space group Cmce)", "change_of_net_moment_muB": 1.0}, "ground_state": {"method": "r²SCAN", "program": "dft", "energy_above_hull_meV_per_atom": 0, "magnetic_order": "none"}, "notes_on_the_results": {"notes": ["Relaxing moves the nearest atoms: 4 S by between 0.61 Å inwards and 0.05 Å outwards. The only distance that shortens by 0.4 Å or more, to under 3.6 Å, is S–S, from 3.76 to 2.12 Å.", "The crystal's gap in r²SCAN is 1.57 eV, and the vacancy leaves 1.0 empty states about 0.2 eV above the valence band.", "A learned potential (PET-OMat) gave DFT its first guess. It also pushed the atoms around this vacancy to look for other minima, and the lowest that it reached in that way led DFT to the form that counts. Such a search can miss a still lower one. Two further starting structures for DFT had a new bond between two of the vacancy's anions. Those gave no clearly lower form. Also relaxed: the same site from its first guess, 0.21 eV higher (its largest move is Ag's 0.18 Å); the same site from a starting structure with bonded anions, 0.28 eV higher (its largest move is Ag's 2.03 Å and its shortest new contact is S–S at 2.09 Å).", "The remaining notes are on the crystal's structure and ground state.", "The crystal's relaxation began in space group Cc with 8 atoms in the primitive cell, and ended within 0.03 Å of the higher symmetry of space group I-42d."]}, "run_times": {"this_property": ["The learned potential PET-OMat, relaxations of a supercell with a vacancy (63 atoms, 1 defect position): 65 s on 16 vCPUs (AMD EPYC).", "r²SCAN relaxation in a fixed cell, 9 runs (9 k-points): from 43 s (63 atoms, 5 steps) to 2.1 min (63 atoms, 14 steps) on 16 vCPUs (AMD EPYC), summing to 12 min.", "r²SCAN single point, 12 runs (63 atoms, spin-polarised): from 42 s to 2.5 min (both of those: 9 k-points) on 16 vCPUs, summing to 15 min.", "r²SCAN single point, 2 runs (8 atoms): 8 s (72 k-points) and 10 s (96 k-points) on 4 vCPUs (AMD EPYC).", "Together these used 7.4 vCPU-hours.", "Its runs, timed or not, include those on the perfect crystal, but not any shared ones behind its element's energy."]}}